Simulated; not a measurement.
{"formula": "Gd2Si2O7", "space_group": "Pnma", "property": "altermagnetism and spin splitting", "method": {"name": "r²SCAN", "program": "dft", "known_error": "Its classing of a given order agreed with a second analysis for all 137 antiferromagnets in our tests, so it is as sure as the calculated order and structure."}, "notes": ["These values belong to the calculated collinear order, which may well not be the real one, and another order would have others.", "The remaining notes are on the crystal's structure and ground state.", "The gap in r²SCAN is typically 20 to 30% too narrow, by our tests.", "r²SCAN can choose the wrong magnetic order, or give one to a crystal that really has none."], "caution": "Some of these results are doubtful; see the notes after them.", "values": {"is_altermagnet": false, "largest_spin_moment_within_a_sphere_μB": 6.85, "best_other_order_less_best_altermagnet_meV_per_magnetic_atom": -0.2}, "structure": {"cell": {"a": 13.864, "b": 8.291, "c": 5.066}, "sites": [["Gd", "8d", 0.1255, 0.0082, 0.1617], ["Si", "4c", 0.18, 0.25, 0.6233], ["Si", "4c", 0.461, 0.25, 0.1236], ["O", "4c", 0.0796, 0.25, 0.442], ["O", "4c", 0.1546, 0.25, 0.9328], ["O", "4c", 0.4011, 0.25, 0.8503], ["O", "8d", 0.0471, 0.584, 0.7891], ["O", "8d", 0.2317, 0.0883, 0.5162]], "relaxed_in": "r²SCAN", "starting_structure": "a measured one from the Crystallography Open Database"}, "ground_state": {"method": "r²SCAN", "program": "dft", "energy_above_hull_meV_per_atom": 0, "magnetic_order": "antiferromagnetic", "kind_of_order_is_decided_in_this_method": false}, "notes_on_the_results": {"notes": ["In the calculated order, spins are opposed in all of the Gd–Gd pairs at 3.85 Å and in all at 4.01 Å. The real crystal's pattern can be another.", "It isn't an altermagnet, since an inversion takes one spin's atoms to the other's, which makes the two spins' bands the same at every k-point. Of the orders that were searched, the best altermagnet lies within 0.5 meV per Gd of it, which is too close to rank. That compares the best order of each sort on the structure and k-points of the search's rougher runs, and so leaves out what each gains by relaxing.", "The remaining notes are on the crystal's structure and ground state.", "The crystal's relaxation began in space group Pna2_1 with 44 atoms in the primitive cell, and ended within 0.03 Å of the higher symmetry of space group Pnma.", "The magnetic order is undecided, since the lowest states are too close to rank with confidence."]}}